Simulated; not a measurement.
{"material": "GdSi₂ on ZnO(000-1)", "family": "contacts to zinc oxide and gallium oxide", "design": {"semiconductor": "ZnO", "face": "(000-1)", "contact": "GdSi2"}, "name": "GdSi₂ on ZnO(000-1)", "semiconductor": "ZnO", "semiconductor_face": "(000-1)", "contact": "GdSi2", "contact_structure": "ThSi₂ type", "contact_space_group": "I4_1/amd", "spin": "none, so any magnetic order is left out", "terminating_element": null, "segregated_element": null, "method": "Periodic cells of alternating semiconductor and contact, each with two interfaces and its own orientation of the contact, which takes the strain. The learned potential PET-MAD chose each cell's endings and arrangement. Our DFT code then relaxed all but the semiconductor's middle in r²SCAN (PAW, 480 eV). A barrier joins r²SCAN's Fermi level to the bulk's HSE06 band edges through the electrostatic potential in that middle, with spin–orbit coupling in the valence edge. It is the named face's, and the interface energy is the mean of that face's and the opposite one's. The interface energy is against the bulk semiconductor and the strained contact, whose strain energy is the learned potential's, at the chemical potentials given, which are in the middle of any range that is left free, and against the pure element for any added atoms. That with no reservoir has each cell at the potentials that favour it least, of those that the two crystals allow. A relaxation has settled once its forces are under 0.12 eV/Å and the next step promises under 0.03 eV, or once they are under 0.35 eV/Å and two steps have gained under 0.03 eV.", "check_against_measurements": {"summary": "This method failed its comparison with measurements on such contacts. Against published electron barriers of 28 contacts on ZnO and β-Ga₂O₃, it was 0.57 eV off (root mean square), and 0.28 eV too low on average. The difference between two contacts was 0.75 eV off, which is worse than the 0.25 eV of predicting none, as it makes barriers vary with the metal far more than measured ones do. Compounds and interface energies are unchecked. That comparison came before the search was made to favour stoichiometric faces, and a rerun of most of its cases was still worse than predicting none. The calculated gaps of ZnO and β-Ga₂O₃ are only 2.50 and 4.19 eV, against a measured 3.35 (as quoted in Allen's thesis, University of Canterbury, 2008) and 4.88 (as quoted by Mock et al., Physical Review B 96, 245205, 2017), so hole barriers are probably too low. So these values are this method's, and aren't known to be a real contact's.", "properties": {}}, "known_limit": "Where our DFT code holds a lanthanide's 4f shell in the core, it uses pslibrary's PAW files with an added f projector. That projector was set by agreement with VASP, so a repeat in VASP isn't wholly independent.", "notes": ["on this polar face the barrier is rough, as the potential's slope in the semiconductor's middle is followed in a straight line to the face", "the 4f electrons of Gd are held in the core, as for a trivalent atom", "every interface is clean and at 0 K; the search lets the outer 3 to 4 Å of each crystal mix, which for a reactive metal can take up most or all of the contact, as that may be only 11 Å thick", "the search is short and can miss the lowest arrangement, and the barriers have no image lowering or band bending", "the k-mesh is shifted to leave out the zone's centre, so states at a band's very edge aren't sampled; a negative barrier means that the Fermi level lies in the band, and its size is rough", "VASP supplied the band edges' small steps from the k-mesh to the true extrema, and the spin–orbit shift", "the learned potential was given Y in place of Gd", "in choosing the cells, any more or less O than a stoichiometric face has was priced at whichever end of the semiconductor's range of chemical potentials favours it least", "the search could add or remove outer atoms, so the element that meets the contact needn't be the one that usually ends this face"], "caution": "Some of these results are doubtful; see the notes after them.", "electron_barrier_eV": -0.75, "hole_barrier_eV": 3.25, "hse06_band_gap_eV": 2.5, "interface_energy_J_per_m2": -4.01, "interface_energy_with_no_reservoir_J_per_m2": -1.47, "values_are": "means over the cells", "cells_without_a_result": 0, "barrier_standard_error_eV": 0.27, "barrier_standard_error_is": "from the 0.27 eV by which such a contact's cells usually scatter", "chemical_potentials_against_the_elements_eV": {"Zn": -1.64, "O": -1.64, "Gd": -0.92, "Si": -0.46}, "cells": [{"contact_face": "(001)", "contact_strains_percent": [-2.3, -5.9], "area_angstrom2": 45.4, "formula": "Gd18O45Si26Zn39", "electron_barrier_eV": -0.75, "hole_barrier_eV": 3.25, "interface_energy_J_per_m2": -4.01, "rough_electron_barrier_at_the_opposite_face_eV": -0.22, "depth_of_the_deepest_atom_whose_bonding_differs_from_the_bulks_angstrom": 5.3, "k_mesh": [6, 4, 1], "largest_force_eV_per_angstrom": 0.04, "relaxation_settled": true, "thickest_mixed_layer_angstrom": 2.9, "contact_atoms": 44, "contact_atoms_over_3.6_angstrom_from_the_semiconductors": 27, "structure_from_the_learned_potential": {"lattice_angstrom": [[4.858, 2.805, 0.0], [-6.478, 5.61, 0.0], [-2.424, 1.082, 40.858]], "species": ["Si", "Si", "Si", "Gd", "Gd", "Gd", "O", "O", "O", "O", "Si", "O", "Si", "Gd", "O", "Gd", "O", "Zn", "O", "O", "O", "Zn", "Zn", "Zn", "Zn", "Zn", "Zn", "Zn", "Zn", "Zn", "O", "O", "O", "O", "O", "Zn", "Zn", "Zn", "Zn", "Zn", "O", "O", "O", "O", "O", "Zn", "Zn", "Zn", "Zn", "Zn", "O", "O", "O", "O", "O", "Zn", "Zn", "Zn", "Zn", "Zn", "O", "O", "O", "O", "O", "Zn", "Zn", "Zn", "Zn", "Zn", "O", "O", "O", "O", "O", "Zn", "Zn", "Zn", "Zn", "Zn", "O", "O", "O", "O", "O", "Zn", "Zn", "Zn", "Zn", "Gd", "O", "O", "O", "O", "O", "Gd", "Gd", "Gd", "Si", "Si", "Si", "Si", "Si", "Si", "Gd", "Gd", "Gd", "Si", "Si", "Si", "Si", "Si", "Si", "Gd", "Gd", "Gd", "Si", "Si", "Si", "Si", "Si", "Si", "Gd", "Gd", "Gd", "Si", "Si", "Si"], "cartesian_positions_angstrom": [[0.02, 3.795, -14.664], [3.797, 2.816, -14.62], [-3.714, 4.602, -14.513], [-2.337, 2.301, -13.421], [1.353, 1.448, -13.442], [-1.35, 6.061, -13.396], [-0.49, 2.064, -11.896], [1.697, 3.442, -11.926], [-3.314, 6.42, -11.976], [-5.499, 5.114, -12.065], [-3.857, 4.819, -11.714], [-0.763, 4.769, -11.623], [0.161, 3.476, -11.299], [3.838, 2.749, -10.995], [0.145, 3.47, -9.67], [-1.511, 5.019, -9.077], [3.175, 3.709, -9.18], [1.596, 3.645, -8.07], [-1.708, 7.048, -9.541], [-1.655, 3.391, -7.48], [-3.361, 5.445, -7.63], [-0.467, 2.087, -8.24], [-2.175, 7.916, -7.918], [-3.702, 3.428, -7.611], [-4.919, 6.555, -7.557], [-3.203, 5.605, -5.546], [-1.6, 2.842, -5.529], [-0.032, 5.556, -5.55], [-0.046, -0.023, -5.605], [1.652, 2.872, -5.652], [1.616, 0.957, -4.992], [-3.264, 3.743, -4.928], [-1.607, 6.516, -4.908], [3.245, 3.785, -4.903], [0.028, 3.729, -4.897], [1.619, 0.935, -2.929], [-3.239, 3.74, -2.929], [-1.619, 6.545, -2.929], [3.239, 3.74, -2.929], [0.0, 3.74, -2.929], [-3.239, 5.61, -2.296], [-1.619, 2.805, -2.296], [0.0, 5.61, -2.296], [0.0, 0.0, -2.296], [1.619, 2.805, -2.296], [-3.239, 5.61, -0.316], [-1.619, 2.805, -0.316], [0.0, 5.61, -0.316], [0.0, 0.0, -0.316], [1.619, 2.805, -0.316], [1.619, 0.935, 0.316], [-3.239, 3.74, 0.316], [-1.619, 6.545, 0.316], [3.239, 3.74, 0.316], [0.0, 3.74, 0.316], [1.619, 0.935, 2.296], [-3.239, 3.74, 2.296], [-1.619, 6.545, 2.296], [3.239, 3.74, 2.296], [0.0, 3.74, 2.296], [-3.239, 5.61, 2.929], [-1.619, 2.805, 2.929], [0.0, 5.61, 2.929], [0.0, 0.0, 2.929], [1.619, 2.805, 2.929], [-3.245, 5.62, 4.878], [-1.629, 2.79, 4.881], [-0.014, 5.605, 4.881], [0.015, 0.004, 4.886], [1.628, 2.789, 4.878], [1.625, 0.935, 5.613], [-3.248, 3.746, 5.525], [-1.628, 6.552, 5.568], [3.244, 3.725, 5.565], [0.003, 3.726, 5.524], [0.015, 3.695, 7.453], [-3.267, 3.766, 7.454], [3.236, 3.703, 7.502], [-1.648, 6.548, 7.505], [-4.82, 6.557, 7.56], [-1.644, 2.798, 8.091], [-0.013, 5.584, 8.1], [1.615, 2.824, 8.264], [-6.463, 5.61, 8.257], [-3.219, 5.585, 8.274], [-1.819, 2.868, 9.985], [-0.038, 5.39, 9.994], [1.584, 3.007, 10.229], [-3.072, 5.458, 10.241], [0.159, 0.078, 10.443], [-0.192, 3.616, 10.894], [2.004, 1.149, 10.881], [-3.427, 3.613, 10.909], [-1.478, 6.404, 10.997], [3.199, 3.919, 10.973], [-1.072, 2.521, 12.848], [0.051, 6.2, 12.854], [2.711, 1.564, 12.984], [0.308, 0.162, 13.794], [-2.404, 4.835, 13.924], [1.365, 3.894, 13.93], [-1.819, 6.721, 15.199], [0.802, 2.008, 15.214], [-2.928, 2.965, 15.23], [-0.5, 4.372, 16.394], [3.258, 3.421, 16.367], [-4.277, 5.31, 16.371], [-2.933, 2.969, 17.588], [0.836, 2.015, 17.579], [-1.853, 6.713, 17.572], [2.734, 1.561, 18.87], [0.033, 6.25, 18.873], [-1.043, 2.494, 18.878], [0.304, 0.16, 20.112], [-2.389, 4.838, 20.1], [1.38, 3.901, 20.082], [2.731, 1.575, 21.302], [0.047, 6.235, 21.3], [-1.048, 2.49, 21.309], [3.267, 3.434, 22.624], [-4.29, 5.306, 22.593], [-0.497, 4.367, 22.599], [0.841, 2.033, 23.818], [-1.862, 6.715, 23.785], [-2.926, 2.962, 23.8], [3.312, 3.42, 25.032], [-4.307, 5.294, 24.957], [-0.502, 4.392, 24.966]]}, "structure_relaxed_in_r2scan": {"lattice_angstrom": [[4.858, 2.805, 0.0], [-6.478, 5.61, 0.0], [-2.402, 1.064, 41.058]], "species": ["Si", "Si", "Si", "Gd", "Gd", "Gd", "O", "O", "O", "O", "Si", "O", "Si", "Gd", "O", "Gd", "O", "Zn", "O", "O", "O", "Zn", "Zn", "Zn", "Zn", "Zn", "Zn", "Zn", "Zn", "Zn", "O", "O", "O", "O", "O", "Zn", "Zn", "Zn", "Zn", "Zn", "O", "O", "O", "O", "O", "Zn", "Zn", "Zn", "Zn", "Zn", "O", "O", "O", "O", "O", "Zn", "Zn", "Zn", "Zn", "Zn", "O", "O", "O", "O", "O", "Zn", "Zn", "Zn", "Zn", "Zn", "O", "O", "O", "O", "O", "Zn", "Zn", "Zn", "Zn", "Zn", "O", "O", "O", "O", "O", "Zn", "Zn", "Zn", "Zn", "Gd", "O", "O", "O", "O", "O", "Gd", "Gd", "Gd", "Si", "Si", "Si", "Si", "Si", "Si", "Gd", "Gd", "Gd", "Si", "Si", "Si", "Si", "Si", "Si", "Gd", "Gd", "Gd", "Si", "Si", "Si", "Si", "Si", "Si", "Gd", "Gd", "Gd", "Si", "Si", "Si"], "cartesian_positions_angstrom": [[-0.0, 3.802, -14.738], [3.776, 2.819, -14.715], [-3.755, 4.617, -14.582], [-2.362, 2.305, -13.514], [1.322, 1.457, -13.518], [-1.372, 6.07, -13.457], [-0.509, 2.091, -11.924], [1.672, 3.472, -11.95], [-3.338, 6.423, -11.985], [-5.516, 5.118, -12.049], [-3.895, 4.856, -11.702], [-0.788, 4.785, -11.607], [0.149, 3.488, -11.325], [3.793, 2.782, -11.007], [0.148, 3.467, -9.689], [-1.599, 4.993, -9.174], [3.109, 3.741, -9.173], [1.557, 3.671, -8.056], [-1.776, 7.069, -9.486], [-1.66, 3.376, -7.487], [-3.418, 5.397, -7.596], [-0.462, 2.098, -8.303], [-2.18, 8.007, -7.899], [-3.686, 3.404, -7.58], [-4.894, 6.616, -7.616], [-3.191, 5.6, -5.565], [-1.579, 2.835, -5.556], [-0.001, 5.527, -5.509], [-0.02, -0.026, -5.578], [1.7, 2.834, -5.631], [1.63, 0.934, -4.96], [-3.246, 3.732, -4.924], [-1.584, 6.494, -4.906], [3.268, 3.792, -4.891], [0.059, 3.694, -4.894], [1.619, 0.935, -2.929], [-3.239, 3.74, -2.929], [-1.619, 6.545, -2.929], [3.239, 3.74, -2.929], [0.0, 3.74, -2.929], [-3.239, 5.61, -2.296], [-1.619, 2.805, -2.296], [0.0, 5.61, -2.296], [0.0, 0.0, -2.296], [1.619, 2.805, -2.296], [-3.239, 5.61, -0.316], [-1.619, 2.805, -0.316], [0.0, 5.61, -0.316], [0.0, 0.0, -0.316], [1.619, 2.805, -0.316], [1.619, 0.935, 0.316], [-3.239, 3.74, 0.316], [-1.619, 6.545, 0.316], [3.239, 3.74, 0.316], [0.0, 3.74, 0.316], [1.619, 0.935, 2.296], [-3.239, 3.74, 2.296], [-1.619, 6.545, 2.296], [3.239, 3.74, 2.296], [0.0, 3.74, 2.296], [-3.239, 5.61, 2.929], [-1.619, 2.805, 2.929], [0.0, 5.61, 2.929], [0.0, 0.0, 2.929], [1.619, 2.805, 2.929], [-3.246, 5.616, 4.886], [-1.628, 2.796, 4.89], [-0.009, 5.602, 4.891], [0.014, 0.006, 4.895], [1.625, 2.792, 4.886], [1.625, 0.936, 5.592], [-3.247, 3.745, 5.521], [-1.627, 6.549, 5.542], [3.241, 3.728, 5.545], [0.003, 3.725, 5.521], [0.008, 3.696, 7.463], [-3.266, 3.762, 7.463], [3.223, 3.714, 7.488], [-1.648, 6.539, 7.485], [-4.82, 6.564, 7.544], [-1.646, 2.796, 8.11], [-0.018, 5.584, 8.1], [1.613, 2.823, 8.26], [-6.469, 5.61, 8.212], [-3.224, 5.59, 8.257], [-1.813, 2.886, 10.012], [-0.029, 5.394, 9.998], [1.594, 3.016, 10.225], [-3.068, 5.473, 10.221], [0.15, 0.077, 10.408], [-0.172, 3.619, 10.899], [2.015, 1.159, 10.862], [-3.436, 3.643, 10.89], [-1.477, 6.383, 10.995], [3.184, 3.937, 10.993], [-1.055, 2.535, 12.892], [0.054, 6.187, 12.877], [2.722, 1.569, 12.995], [0.317, 0.157, 13.832], [-2.394, 4.837, 13.981], [1.386, 3.895, 13.999], [-1.818, 6.732, 15.24], [0.816, 1.999, 15.247], [-2.92, 2.968, 15.284], [-0.497, 4.373, 16.464], [3.275, 3.427, 16.438], [-4.274, 5.307, 16.446], [-2.932, 2.971, 17.669], [0.852, 2.033, 17.638], [-1.846, 6.709, 17.638], [2.74, 1.566, 18.918], [0.029, 6.237, 18.936], [-1.031, 2.503, 18.928], [0.304, 0.161, 20.138], [-2.393, 4.844, 20.159], [1.388, 3.898, 20.16], [2.726, 1.562, 21.401], [0.046, 6.248, 21.39], [-1.056, 2.486, 21.38], [3.268, 3.433, 22.7], [-4.293, 5.303, 22.705], [-0.5, 4.364, 22.67], [0.838, 2.025, 23.898], [-1.862, 6.706, 23.883], [-2.933, 2.964, 23.888], [3.306, 3.404, 25.132], [-4.319, 5.292, 25.11], [-0.509, 4.383, 25.077]]}}], "notes_on_the_results": {"notes": ["in cell 1 one or more of the contact's atoms have at least four O neighbours, as in their oxide, which the mixed layer's thickness can miss; the barrier is that of this reacted interface", "in cell 1 the two interfaces together hold much more O than the semiconductor's formula gives, as the search could add and remove atoms; a real contact with less O to draw on could have another barrier", "at electron barriers under 0.37 eV the Fermi level is inside r²SCAN's own conduction band, whose electrons may hold the barrier up", "in its cell the two crystals have mixed, so the interface isn't abrupt: the barrier there is that of the mixed layer found, and not of the contact's own crystal and face, and the interface energy includes the heat of that reaction, as far as this thin cell and short search let it go", "the search could add or remove atoms at the chemical potentials given, as if from a reservoir, and the interface energy includes what that gained; had the two crystals been their only source, with pure elements left over, the same cells would give −1.47 J/m², or less if those elements reacted in turn"]}, "run_times": ["structure search with the learned potential PET-MAD (128 atoms): 652 s on 16 vCPUs (AMD EPYC).", "r²SCAN relaxation in our DFT code (128 atoms): 1,047 s on 16 vCPUs (Intel Xeon).", "r²SCAN single point in our DFT code (128 atoms): 794 s on 16 vCPUs (Intel Xeon)."]}